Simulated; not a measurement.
{"film": "amorphous In–Ge oxide (In:Ge = 5:1)", "defect": "one H in an oxygen vacancy", "series": "Single H atoms in oxygen vacancies in amorphous In–Ge oxide (In:Ge = 5:1), from site to site", "method": "Plane-wave PAW DFT in our DFT code, at the one k-point (¼, ¼, ¼) and at the film's own fixed lattice. r²SCAN found the structures, with the middle of a smooth cutoff at 330 eV in the searches and then at 540 eV. HSE06, DD-PBE0 and HISS are single points at those structures, at 510 eV. DD-PBE0 has 1/ε∞ = 0.26 of exact exchange, by the film's calculated ε∞, and HISS is a double range-separated hybrid. An even number of electrons was relaxed without spin, and then tested for a lower magnetic state in r²SCAN, but in the hybrids only at saddles with a narrow gap. \"HSE06, relaxed\" is no single point, but has each structure converged again in HSE06. At each charge DFT relaxed starting structures about the site, and for a full shell that stayed there a learned potential proposed more. The lowest form at the site was taken, which needn't be the lowest in the cell. Where hops were searched, it then settled, step by step, into any lower minimum that it reaches with its electrons kept, either over less than 0.2 eV or, if that minimum is no hop away, by a way no higher than its lowest hop. Values are for the settled form unless they say otherwise. Only forms with the H on metal were searched, and a hydroxyl beside trapped electrons may lie lower, as one did by 1.1 eV in r²SCAN in a cell of amorphous SnO₂. Further electrons count as the defect's if a metal within 4.2 Å of the H has a good share of them, so their trap may be a new bond beside it. Some starts at −1 moved metals, an O or the H by 1 to 3 Å to make room for one, and how fast such a form arises is unknown. The learned potential followed up only the first round of those starts, and only where that gave a new or lower form. A formation energy has the Fermi level at the conduction edge, counts O from ½O₂ and H from ½H₂ at rest, and has Kumagai and Oba's correction for a charge's images. A level (q/q′) is the Fermi level at which those charges tie. Levels are counted from the same method's conduction edge in the perfect cell, with its atoms at rest, so a negative one is in the gap and a positive one in the band. That edge is at Γ, from a 2×2×2 mesh. Electrons that spread over more than a quarter of the atoms are the band's, and give no value. Atoms' shares and charges, lengths and harmonic wavenumbers are r²SCAN's. A free energy adds the ideal gas and three modes for each atom that comes or goes, and no other change in the film's vibrations or edges. To see whether the glass itself had relaxed, each full shell's form was undone, with any missing O put back in the best of up to 25 holes. A form one hop away wasn't, and may include such a gain. It's the end of one of the lowest few hops, and others may end lower. A metal counts as bonded to O and to H within 2.65 and 2.45 Å for In and 2.35 and 2.1 Å for Ge. A bond to O is broken or made if it passes that by 0.15 Å on both sides. Coordinates are in Å from the O, the vacant site, the H or the middle of two H.", "film's_making": "The film is modelled by 6 cubic and periodic cells of 155 atoms, with no surface and no hydrogen of their own. They're fully oxidised (In at +3, Ge at +4), so no cation dopes them, and they have no carriers. A learned potential cooled each from a melt, at 30 K/ps from 1,900 to 700 K, at no pressure. Its cations began mixed at random, and cells so small can't show whether they would separate. 1 more of this film's cells was dropped for beginning to crystallise. r²SCAN relaxed the cells to zero pressure, though a cube keeps a shear stress, mostly of 1 to 2 GPa, and aged them: it put a vacancy (neutral, and +2) or a proton at each O, or a hydride beside each metal atom, relaxed, undid that and relaxed again, and kept forms that were over 0.04 eV lower with no O–O or metal–metal bond. A wider search can still find lower ones. A sputtered or ALD film isn't made so, and its structure may differ.", "known_errors": "A random sample of defects was repeated, across some tens of amorphous oxides of In or Sn with various other cations. At the same structures, 34 r²SCAN levels differed in VASP by 0.03 eV, and 70 formation energies by 0.05 (root mean squares; 2 and 4% of the gap). From each method's conduction edge, 136 levels lay on average 0.53 eV higher in r²SCAN than in the RPA with G₀W₀'s edge, and 0.38 higher in HSE06 (20 and 14% of G₀W₀'s gap). DD-PBE0's and HISS's differed from the RPA's by 2 and 4% of it (root mean squares), though their gaps are 19 and 23% wider. None of those was a one-electron level, or that of a hydroxyl's own search. The following tests are of the same methods in amorphous In–Ga–Zn oxides, and not in this film. At 34 sites r²SCAN's search was repeated with twice the effort and another seed. Of their 60 forms, 49 kept their energy within 0.05 eV. Seven came out lower, by up to 0.4 eV (about 30% of r²SCAN's gap), and four higher, by up to 0.75. Forms in five compositions were relaxed again in cells eight times as large, in r²SCAN at the lower cutoff and with no new search. Some bare vacancies then gave their electrons to the band, and fell by 0.4 to 1.5 eV (30% of r²SCAN's gap or more), so the small cell can hold forms that a film wouldn't. They were all three neutral ones whose filled level lay within 0.3 eV of the conduction edge, three of 13 from there to 0.7, and seven of nine at +1 within 0.6, but none of 13 deeper forms. With electrons kept at the defect, 39 levels moved by 0.05 eV (root mean square; 4% of that gap), and 81 formation energies by 0.06, but 20 others, in which more than five atoms move over 0.5 Å, by 0.18 (15%). Those tests were made before starts that rearrange the film were added at −1. With about twice the starts, that form's energy then stayed within 0.05 eV at 11 of 16 sites, fell at two, by up to 0.7 eV (about half of r²SCAN's gap), and rose at three, by up to 0.5. In cells eight times as large, 20 forms with two electrons trapped beside one H were relaxed again too. Five of the nine whose filled level lay over r²SCAN's conduction edge or within 0.3 eV of it gave them to the band, but none of 11 deeper ones. With their electrons kept, their levels moved by 0.05 eV (root mean square; 3% of r²SCAN's gap).", "lab_check": "Nothing that this method gives for defects in this film has been checked against measurements. Against six measured amorphous oxides with Sn or Mg, HSE06's gaps were on average 31% too narrow, and HISS's and DD-PBE0's 12 and 15% off (root mean squares). What follows is of the same method in oxides of In, Ga and Zn alone. We found no measured thermodynamic level or formation energy of this defect in an amorphous film, so those and their trends with composition are unchecked. In crystalline ZnO, r²SCAN makes H on an O site a shallow donor, as is observed. Five of hydrogen's harmonic wavenumbers in crystalline ZnO and In₂O₃ were 5.3% from measured ones in r²SCAN (root mean square, with the stretches' anharmonicity taken out), which just misses our bar of 5%. This defect's two were 8% low and 5% high. HSE06's gap of amorphous InGaZnO₄ is 21% under measured ones, and DD-PBE0's and HISS's are 8 to 9% over.", "cell": {"atoms": "In50 Ge10 O95", "side_Å": 12.81, "film's_density_g/cm³": 6.45}, "site": "cell 3, site 89 (In3), an O that was chosen at random, apart from its cell's others", "that_O_in_the_perfect_film": {"its_metals_(and_how_many_O_each_has)": "In at 2.09 Å (5 O), In at 2.10 Å (5 O), In at 2.21 Å (6 O)", "Bader_charge_e": -1.28, "electron's_potential_energy_over_the_mean_at_O_eV": 0.2, "atoms_within_3.5_Å_xyz": "O 0.00 0.00 0.00; In 0.78 1.92 0.30; In 1.22 -1.32 -1.08; In -1.74 -0.89 1.03; O 2.11 -1.93 0.80; O -0.29 -1.69 -2.52; O 1.40 1.87 -2.02; O -3.00 0.76 0.52; O -0.89 2.99 -0.46; O 0.40 2.07 2.41; In -2.03 -0.67 -2.40; O -2.63 -1.78 -0.68; O -0.82 -2.63 1.75; O -2.06 1.43 -2.12; Ge -2.50 2.28 -0.23; O -1.41 -0.35 3.10"}, "cell's_gap_eV": {"r²SCAN": 1.35, "HSE06": 2.29, "DD-PBE0": 3.08, "HISS": 3.17, "HSE06, relaxed": 2.35}, "calculated_static_permittivity_in_the_correction": 15.0, "charges": [{"charge": "+1", "starting_structures": "26", "hydrogen_is": "H on metal", "hydrogen": [{"nearest_O_Å": 2.681, "its_metals": "In at 1.88 Å (4 O), In at 1.99 Å (5 O)", "Bader_charge_e": -0.45}], "from_the_chosen_site_Å": 0.61, "film's_change": {"furthest_move": "In by 0.45 Å"}, "atoms_within_3.5_Å_xyz": "H 0.00 0.00 0.00; In 0.36 1.81 0.39; In 0.81 -1.49 -1.04; O 1.48 -2.02 0.95; O 0.86 1.79 -1.97; O -0.84 -1.75 -2.32; O 2.54 0.60 1.62; O -1.40 2.74 -0.33; O -0.14 1.90 2.46; In -2.69 -1.26 1.28; Ge 2.92 -1.02 0.99; O 3.19 -0.86 -0.72; O 1.60 -0.97 -2.94; O -2.61 1.23 -1.97", "H's_wavenumbers_cm⁻¹": [1372, 731, 656], "formation_energy_eV": {"r²SCAN": 2.95, "HSE06": 2.91, "DD-PBE0": 3.26, "HISS": 3.49, "HSE06, relaxed": 2.96}, "of_which_the_images'_correction_in_r²SCAN_eV": 0.1, "a_lower_form_one_hop_away": {"hop": "from H on metal to a hydroxyl", "barrier_in_r²SCAN_eV": 1.15, "formation_energy_eV": {"r²SCAN": 2.52, "HSE06": 2.37, "DD-PBE0": 2.73, "HISS": 3.03, "HSE06, relaxed": 2.45}}, "to_add_for_a_free_energy_eV": {"for its O, against 0.2 bar of O₂": {"100 °C": -0.38}, "for its H, against 0.05 bar of H₂": {"100 °C": 0.29}, "note": "Those two gases can't be in equilibrium together. In H₂, water sets a far lower potential for O, which wasn't calculated."}}, {"charge": "0", "starting_structures": "7, of which 6 gave electrons to the conduction band", "hydrogen_is": "H on metal", "hydrogen": [{"nearest_O_Å": 2.805, "its_metals": "In at 1.93 Å (4 O), In at 2.35 Å (4 O), In at 2.38 Å (5 O)", "Bader_charge_e": -0.5}], "trapped_electrons": {"of_the_highest_filled_level": "Ge with 3 O has 25% (and gains 0.63 e), In with 4 O has 9% (and gains 0.20 e)", "closest_of_those_metals": "Ge–In at 3.24 Å, against 4.00 in the perfect film"}, "from_the_chosen_site_Å": 0.22, "film's_change": {"furthest_move": "O by 1.42 Å", "move_over_0.5_Å": "4 O and 1 Ge", "bonds_broken": "1 Ge–O", "bonds_made": "2 In–O"}, "trapped_electrons'_Kohn–Sham_level_eV": {"r²SCAN": -0.87, "HSE06": -1.52, "DD-PBE0": -2.28, "HISS": -2.26, "HSE06, relaxed": -1.48}, "formation_energy_eV": {"r²SCAN": 6.69, "HSE06": 6.53, "DD-PBE0": 6.55, "HISS": 6.84, "HSE06, relaxed": 6.54}}, {"charge": "−1", "starting_structures": "69, of which 44 gave electrons to the conduction band, 2 went to another place or bonding and 1 trapped their charge elsewhere in the film", "hydrogen_is": "H on metal", "hydrogen": [{"nearest_O_Å": 2.72, "its_metals": "In at 1.78 Å (5 O), In at 2.23 Å (4 O)", "Bader_charge_e": -0.47}], "trapped_electrons": {"of_the_highest_filled_level": "In with 3 O has 18% (and gains 0.62 e), In with 4 O has 13% (and gains 0.50 e)", "closest_of_those_metals": "In–In at 2.81 Å, against 3.55 in the perfect film"}, "from_the_chosen_site_Å": 0.71, "film's_change": {"furthest_move": "In by 0.81 Å", "move_over_0.5_Å": "1 In", "bonds_broken": "1 In–O"}, "atoms_within_3.5_Å_xyz": "H 0.00 0.00 0.00; In -1.37 -0.67 0.93; In 1.86 -0.06 -1.23; O 0.38 -1.05 -2.48; O -2.50 1.15 0.40; In 1.50 2.34 0.20; O -2.27 -1.46 -0.87; O 2.58 -1.38 0.54; In -1.54 -0.35 -2.53; O -0.50 -2.38 1.82; O -0.91 0.04 3.01; O -1.48 1.80 -2.23; Ge -1.91 2.63 -0.36; O -0.27 3.30 -0.58; O 1.07 -3.23 -0.77", "H's_wavenumbers_cm⁻¹": [1613, 567, 548], "trapped_electrons'_Kohn–Sham_level_eV": {"r²SCAN": 0.0, "HSE06": -0.54, "DD-PBE0": -1.26, "HISS": -1.07, "HSE06, relaxed": -0.71}, "formation_energy_eV": {"r²SCAN": 4.65, "HSE06": 4.17, "DD-PBE0": 3.84, "HISS": 4.05, "HSE06, relaxed": 4.11}, "of_which_the_images'_correction_in_r²SCAN_eV": 0.1, "to_add_for_a_free_energy_eV": {"for its O, against 0.2 bar of O₂": {"100 °C": -0.38}, "for its H, against 0.05 bar of H₂": {"100 °C": 0.28}, "note": "Those two gases can't be in equilibrium together. In H₂, water sets a far lower potential for O, which wasn't calculated."}}], "level_(+1/−1)_from_the_conduction_edge_eV": {"r²SCAN": 0.85, "HSE06": 0.63, "DD-PBE0": 0.29, "HISS": 0.28, "HSE06, relaxed": 0.57}, "that_level_with_the_lower_forms_one_hop_away_eV": {"r²SCAN": 1.07, "HSE06": 0.9, "DD-PBE0": 0.55, "HISS": 0.51, "HSE06, relaxed": 0.83}, "stable_charge_at_the_conduction_edge,_before_any_hop": {"r²SCAN": "+1", "HSE06": "+1", "DD-PBE0": "+1", "HISS": "+1", "HSE06, relaxed": "+1"}, "those_methods_agree_on_it": true, "formation_energy_of_this_site's_vacancy_with_no_H,_before_any_settling_elsewhere,_by_charge_eV": {"+2": {"r²SCAN": 3.23, "HSE06": 3.33, "DD-PBE0": 4.05, "HISS": 4.4, "HSE06, relaxed": 3.44}, "0": {"r²SCAN": 3.29, "HSE06": 3.01, "DD-PBE0": 3.03, "HISS": 3.33, "HSE06, relaxed": 3.02}}, "energy_of_filling_it_from_H₂,_for_each_H,_with_electrons_at_the_conduction_edge_eV": {"from charge 0 to +1": {"r²SCAN": -0.34, "HSE06": -0.1, "DD-PBE0": 0.23, "HISS": 0.16, "HSE06, relaxed": -0.05}, "from charge +2 to +1": {"r²SCAN": -0.27, "HSE06": -0.43, "DD-PBE0": -0.79, "HISS": -0.91, "HSE06, relaxed": -0.48}}, "notes": ["At charge 0, the form given is a separate and much higher structure, and not the lowest charge's form with one electron fewer, so no level is taken from it.", "At charge −1, in r²SCAN, the highest filled level lies over the conduction edge or within 0.3 eV of it, so in a larger cell the band may take its electrons."], "note_on_the_runs": "A run of rough relaxations has up to four, with the time of all and the steps of the longest.", "run_times": ["rough r²SCAN relaxations of a search, in our DFT code, 37 runs (155 atoms): 72 to 2,340 s each on 4 vCPUs (AMD EPYC, Intel Xeon).", "relaxations with a learned potential, and not DFT, 2 runs (155 atoms): 7 to 11 s each on one shared H100.", "r²SCAN relaxation and single point, in our DFT code, 4 runs (155 atoms): 160 to 1,353 s each on 8 vCPUs (AMD EPYC, Intel Xeon).", "single points in HSE06, DD-PBE0, HISS, with the search for lower states, in our DFT code, 2 runs (155 atoms): 671 to 4,635 s each on 16 vCPUs (AMD EPYC, Intel Xeon).", "HSE06 relaxation and single point, in our DFT code (155 atoms): 434 s on 16 vCPUs (AMD EPYC).", "r²SCAN force constants by finite differences, in our DFT code, 3 runs (155 atoms): 235 to 343 s each on 8 vCPUs (AMD EPYC, Intel Xeon).", "HSE06 relaxation and single point, in our DFT code, 3 runs (155 atoms): 21 to 50 s each on one H100.", "single points in HSE06, DD-PBE0, HISS, with the search for lower states, in our DFT code, 2 runs (155 atoms): 41 to 48 s each on one H100.", "the molecule O₂ in each method, in our DFT code (2 atoms): 46 s on one H200.", "the molecule H₂ in each method, in our DFT code (2 atoms): 46 s on one H200.", "single points in r²SCAN, HSE06, DD-PBE0, HISS, with the search for lower states, in our DFT code (155 atoms): 109 s on one H100.", "single points in HSE06, with the search for lower states, in our DFT code (155 atoms): 38 s on one H100."]}